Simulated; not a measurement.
{"formula": "FePd2Se2", "space_group": "Ibam", "property": "dilute substitutional solute", "of": {"solute": "Ni"}, "method": {"name": "r²SCAN supercell, relaxed in a fixed cell and corrected for its strain", "program": "dft", "known_error": "In pure non-magnetic metals, plain r²SCAN missed 22 measured heats of solution by 0.13 eV on average and up to 0.5, 32 changes of volume by 0.6 Å³ and up to 3.8, with transition metals' the worst, and 18 bindings with a vacancy by 0.07 eV and up to 0.2, and all three heats at saturation were 0.3 to 0.7 eV too high; no compound was checked; no magnet was checked in this functional."}, "notes": ["One atom of Ni took the place of one of Fe or Pd or Se in an antiferromagnetic supercell of 60 atoms that repeats every 10.0 Å, and the atoms were relaxed in the fixed cell. Each of five unlike sites was calculated.", "The remaining notes are on the crystal's structure and ground state.", "r²SCAN can give a metal moments that are too large, or that the real one lacks, and can choose the wrong order."], "caution": "The crystal's structure or ground state is in some doubt; see the notes after the results.", "structure": {"cell": {"a": 6.147, "b": 10.888, "c": 4.985}, "sites": [["Fe", "4a", 0, 0, 0.25], ["Pd", "8j", 0.1249, 0.3907, 0], ["Se", "8j", 0.2185, 0.1453, 0]], "relaxed_in": "r²SCAN", "starting_structure": "a calculated one from the Materials Project"}, "values": {"replaces": "Fe", "heat_of_solution_from_its_element_eV": -0.28, "chemical_potential_of_the_replaced_atom_for_that_heat_from_its_element_eV": -0.19, "heat_of_solution_at_saturation_eV": -0.15, "change_of_volume_Å3_per_solute_atom": -3.5, "solute_moment_μB": 0.2}, "ground_state": {"method": "r²SCAN", "program": "dft", "energy_above_hull_meV_per_atom": 90, "magnetic_order": "antiferromagnetic"}, "notes_on_the_results": {"notes": ["Its heat of solution on Fe is −0.28 eV, counted from ferromagnetic fcc Ni (space group Fm-3m), so dissolving it gives off heat. By these energies the host lies above a mixture of other phases, and so can't grow in equilibrium. The conditions that those would set stand in for its growth, with a chemical potential, counted from the element at 0 K, of −0.19 eV for Fe. The heat would be 0.26 eV on Pd, 0.27 eV on Pd, 0.96 eV on Se and 1.33 eV on Se. At saturation the heat on Fe is −0.15 eV, with chemical potentials, counted from the elements at 0 K, of −0.13 eV for Ni and −0.19 eV for Fe, in equilibrium with solid FeSe from the Materials Project, solid Pd₁₇Se₁₅ from the Materials Project, solid Fe₂Pd₇ (structure by analogy) and solid Fe₂NiPd₆ from Alexandria. That heat depends on how stable solid Fe₂Pd₇ and solid Fe₂NiPd₆ really are, for which only a predicted structure was used. With little or no cost even then, it may dissolve far beyond the dilute limit, or form a compound that isn't listed. The host lies 90 meV per atom above its competing phases of other formulas, and is taken as level with them for the chemical potentials, which is a convention: setting them by the host and some of those phases could move a heat by many times that much.", "With the Ni on Fe, relaxing moves the nearest atoms: 2 Fe by 0.01 Å outwards on average; 4 Se by between 0.08 Å inwards and 0.03 Å outwards. The Ni ends 0.07 Å off the site, and as nearest neighbours has 4 Se at 2.39 Å, 2 Fe at 2.49 to 2.53 Å and 2 Pd at 2.83 to 2.86 Å. By the cell's stress and the host's bulk modulus, each atom of Ni would shrink the crystal by 3.5 Å³, or 21% of a mean atom's volume. The Ni has a moment of 0.18 μB. A real solute's may fluctuate or be screened, which this calculation can't show, and its size and heat depend on it. The cell has a net moment of 1.92 μB, against the solute's.", "On Pd the Ni would change the volume by −2.7 Å³, has a moment of 0.83 μB, and has 5 Se at 2.42 to 3.04 Å, 3 Pd at 2.77 to 2.98 Å and 2 Fe at 2.88 Å. On Pd it would change the volume by −3.1 Å³, has a moment of 0.68 μB, and has 5 Se at 2.42 to 3.02 Å, 3 Pd at 2.78 to 2.93 Å and 2 Fe at 3.00 Å. On Se it would change the volume by −2.9 Å³, has a moment of 1.19 μB, and has 2 Fe at 2.42 Å and 5 Pd at 2.58 to 2.62 Å. On Se it would change the volume by −3.1 Å³, has a moment of 1.01 μB, and has 2 Fe at 2.41 to 2.56 Å and 5 Pd at 2.55 to 2.63 Å.", "No site between the atoms was calculated. Each cell was relaxed again after the Ni had been pushed 0.3 Å off its place, so that no symmetry could hold it. That gained no more than 0.02 eV. A lower form may still have been missed. Zero-point motion and the entropy of vibrations are left out.", "The remaining notes are on the crystal's structure and ground state.", "In its magnetic order, a distortion strains the crystal by up to 0.5% and shifts atoms by up to 0.06 Å, which is averaged out in the structure that is given."]}, "run_times": {"this_property": ["Choice of a supercell: 2 s on 16 vCPUs (Intel Xeon).", "r²SCAN single point, 18 runs (spin-polarised): from 1.9 min (60 atoms, 18 k-points) to 34 min (60 atoms, 150 k-points) on 16 vCPUs, summing to 2.9 h.", "r²SCAN relaxation in a fixed cell, 15 runs (60 atoms, 18 k-points, spin-polarised): from 2.2 min (4 steps) to 13 min (7 steps) on 16 vCPUs, summing to 95 min.", "Together these used 73 vCPU-hours.", "Its runs, timed or not, include those on the perfect crystal, but not any shared ones behind its elements' energies and its competing phases."]}}